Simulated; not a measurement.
{"what": "Modifying a surface, as before an etch: added Cl, on bare Al(100)", "coverage": "1 Cl atom in the cell, which is 0.8 per nm², or 1/16 for each (1×1) cell of the unreconstructed face", "series": "The coverage changes, through 1, 4, 8, 12, 16 and 24 in the cell.", "method": "Plane-wave PAW DFT in our DFT code, with a smooth cutoff centred on 570 eV, a Γ-centred 3×3 mesh, a dipole correction, and Gaussian smearing of 0.2 eV, extrapolated to zero. Slabs and gases were relaxed in r²SCAN+rVV10. RPBE and rev-vdW-DF2 are single points on the r²SCAN+rVV10 structures and lattice, and of those only rev-vdW-DF2 has dispersion. The cell keeps the untreated lattice, so a modified layer can be strained. Energies have no zero-point, thermal or spin–orbit terms, and none is a barrier. Each slab's energy had a search for lower electronic states, spin-polarised ones included. Each gas is the lowest of a few shapes, in each functional's own lowest spin, which needn't be the measured ground state.", "starting_surface": "Al₈₀, over 127.3 Å². The slab was cut from the bulk crystal, with 5 atomic layers. The lowest 2 are held at the bulk's places.", "search": "Basin hopping with short anneals, on the learned potentials PET-MAD-XS and PET-MAD-S (1.6), which have no spin, tried 6,220 structures, with the added atoms on the surface, in its bonds and beneath it. The lowest structures with other added elements were also tried here, first on a learned potential. The surface's own atoms could move, but none was added or lost. A structure didn't count if a molecule had come off, if two like added atoms had bonded, if one lay among the held atoms, or if it stood over 6 Å above the starting top. DFT calculated 5 of them and relaxed 3, with PET-MAD-S choosing the optimiser's steps. DFT ranked them without spin, apart from the few that had a search for lower states. The lowest in this cell needn't be the real surface's form, nor one that it can reach.", "known_errors": "This kind's check against measurements passed for structures, and missed for energies and levels. In r²SCAN+rVV10, 25 bond lengths of adatoms on metals, Si and Ge were off by a mean 1.3% (0.03 Å), and the commonest site was right in all 30 layers, though for I on Ni(100) the lowest structure was a rebuilt one, and not the measured overlayer. It overbound H, O, Cl and I on metals by a mean 12% of the bond to the free atom (0.41 eV in 14 cases, against a mark of 8%), and by 28% in the four with a halogen. On those 14, rev-vdW-DF2 erred by 12% and RPBE by 5%. They take the lowest calculated coverage, which can be below the measured one. In r²SCAN+rVV10, eight changes of a work function, ionisation energy or electron affinity were off by a mean 38% (0.51 eV, against a mark of 25%), and 11 of 12 measured signs were right. The largest error was 87% (2.6 eV), for O on diamond, where the search found a rebuilt layer that the real surface needn't have. Against nine measured enthalpies of reactions among main-group gases, the bare electronic energies were off by a mean 2% (0.16 eV) in r²SCAN+rVV10, 8% in RPBE, 5% in rev-vdW-DF2 and 2% in HSE06. Against four of tungsten's fluorides, which also lack spin–orbit coupling, r²SCAN+rVV10 overbound by a mean 7% (0.9 eV). Removal energies haven't been checked against measurements, and aren't etch rates. They can jump by several eV between coverages, with how well the hole heals. Of about 1,600 whose remaining atoms another calculation also reached, a fifth were over 10% lower with the rest in its lowest known form. RPBE's removal energies can be far below the others'. In one test each on Si, TiN and HfO₂, relaxing the slabs in RPBE at its own volume raised them by 1, 5 and 19% (up to 0.65 eV), which closed under a fifth of that difference. A second search, twice as hard and from another seed, ended over 0.05 eV a cell above or below the first in 3 of 78 plain overlayers, and in 33 of 76 rebuilt layers. Those 33 differed by a median 3% of the mean reaction energy (0.04 eV), and four by over 10%. On the same structures and one k-point, VASP differed from our DFT code by a mean 0.7% in both 173 reaction energies (0.01 eV) and 100 removal energies (0.03 eV).", "lowest_structure_in_r²SCAN+rVV10": "The added atoms lie on the surface, and break none of its back bonds.", "reaction_energies_eV (negative is downhill)": [{"reaction": "1/2 Cl₂(g) → Cl(surface)", "mean_from_the_starting_surface": {"r²SCAN+rVV10": -2.21, "RPBE": -1.75, "rev-vdW-DF2": -2.07}, "methods_on_its_sign": "they agree"}, {"reaction": "Cl(g) → Cl(surface)", "mean_from_the_starting_surface": {"r²SCAN+rVV10": -3.52, "RPBE": -3.05, "rev-vdW-DF2": -3.49}, "methods_on_its_sign": "they agree"}, {"reaction": "HCl(g) → Cl(surface) + 1/2 H₂(g)", "mean_from_the_starting_surface": {"r²SCAN+rVV10": -1.25, "RPBE": -0.85, "rev-vdW-DF2": -1.21}, "methods_on_its_sign": "they agree"}], "taking_off_an_atom": {"about": "The energy to take one atom of the surface into the gas, alone or with ligands from within 5 Å. PET-MAD-S ranked up to 12 unlike atoms that have enough within that reach, mostly with only their own and the nearest others, and DFT relaxed what the easiest of those left behind. That had no further search, so each value is an upper bound on its reaction's energy in this cell. A lone atom was taken from a modified site. Bonds and moves are net changes, since a like atom can drop into the hole. Only these products were tried.", "from_this_surface": [{"leaves_as": "Al(g)", "its_unpaired_electrons_in_r²SCAN+rVV10": 1, "energy_eV": {"r²SCAN+rVV10": 3.94, "RPBE": 3.27, "rev-vdW-DF2": 3.48}, "methods_on_the_sign": "they agree", "bonds_cut": {"Al–Al": 8, "Al–Cl": 1}, "atoms_tried": 1, "largest_move_of_the_rest_Å": 0.51}, {"leaves_as": "AlCl(g)", "its_unpaired_electrons_in_r²SCAN+rVV10": 0, "energy_eV": {"r²SCAN+rVV10": 2.44, "RPBE": 1.57, "rev-vdW-DF2": 1.94}, "methods_on_the_sign": "they agree", "bonds_cut": {"Al–Al": 8, "Al–Cl": 2}, "its_ligands": "It had none of its 1 ligand, and took 1 from other atoms.", "atoms_tried": 3, "largest_move_of_the_rest_Å": 0.18}], "from_the_starting_surface": [{"leaves_as": "Al(g)", "its_unpaired_electrons_in_r²SCAN+rVV10": 1, "energy_eV": {"r²SCAN+rVV10": 4.15, "RPBE": 3.53, "rev-vdW-DF2": 3.69}, "methods_on_the_sign": "they agree", "bonds_cut": {"Al–Al": 8}, "atoms_tried": 1, "largest_move_of_the_rest_Å": 0.09}]}, "the_modified_layer": {"about": "All in r²SCAN+rVV10, as means over each group. For the surface's own atoms, two numbers are the values before and after the modification. Bonds are judged by distance. A back bond joins two of the starting surface's atoms, other than H and terminal groups, and counts as broken once it's 25% longer or another atom has gone into it. ICOHP (more negative for a stronger covalent bond, and not a bond energy) and the bond order ICOBI come from our DFT code's own, still provisional projection, and compare only between bonds of the same elements. Bader's charges are left out where their basins are in doubt. Löwdin's depend on the projection, and show only trends.", "added_atoms": [{"atoms": "1 Cl, bonded to 2 Al", "height_over_those_Å": 1.86, "Bader_charge_e": -0.92, "Löwdin_charge_e": -0.18, "Cl–Al": {"length_Å": 2.383, "ICOHP_eV": -3.75, "ICOBI": 0.47}}], "lowest_and_highest_added_atom_over_the_starting_top_Å": [1.9, 1.9], "mean_distance_to_the_nearest_like_added_atom_Å": {"Cl": 11.28}, "the_surface's_atoms": [{"atoms": "2 Al, bonded to 1 Cl of the added atoms", "rise_Å": 0.04, "Bader_charge_e": [0.0, 0.4], "change_of_Löwdin_charge_e": 0.16, "back_bonds_an_atom": {"before": 8.0, "kept": 8.0}, "kept_back_bonds": {"to": "Al", "length_Å": [2.839, 2.868], "ICOHP_eV": [-2.06, -1.85], "ICOBI": [0.32, 0.274]}}], "broken_back_bonds_in_the_cell": 0}, "levels_eV": {"work_function_before_and_after": {"r²SCAN+rVV10": [4.42, 4.46], "RPBE": [4.24, 4.29], "rev-vdW-DF2": [4.44, 4.5]}, "its_change": {"r²SCAN+rVV10": 0.04, "RPBE": 0.05, "rev-vdW-DF2": 0.06}}, "other_structures": {"others_that_r²SCAN+rVV10_relaxed_to_within_0.01_to_0.2_eV_a_cell": 2, "some_with_other_sites_or_bonds (which needn't be the next lowest)": [{"r²SCAN+rVV10_energy_above_this_one_eV_a_cell": 0.02, "added_atoms": "1 Cl bonded to 1 Al. Broken bonds of the surface's own: 0."}, {"r²SCAN+rVV10_energy_above_this_one_eV_a_cell": 0.03, "added_atoms": "1 Cl bonded to 1 Al. Broken bonds of the surface's own: 7. New ones: 3."}]}, "structure": {"about": "Relaxed in r²SCAN+rVV10, in Cartesian Å, and without its 48 deepest atoms.", "cell": [[11.281, 0.0, 0.0], [0.0, 11.281, 0.0], [0.0, 0.0, 27.0]], "added": ["Cl 7.06 2.83 11.95"], "others": ["Al 7.06 1.32 10.10", "Al 7.06 4.32 10.10", "Al 7.05 7.06 10.07", "Al 7.05 9.87 10.07", "Al 1.41 9.87 10.05", "Al 1.41 7.05 10.05", "Al 4.22 9.87 10.05", "Al 4.22 7.06 10.05", "Al 9.88 7.05 10.05", "Al 9.88 9.86 10.05", "Al 1.41 1.41 10.04", "Al 1.41 4.23 10.04", "Al 4.18 1.39 10.02", "Al 9.92 1.39 10.02", "Al 9.92 4.25 10.02", "Al 4.18 4.25 10.02", "Al 5.66 2.82 8.09", "Al 8.45 2.82 8.08", "Al 5.64 8.46 8.01", "Al 8.46 8.46 8.01", "Al 2.82 8.46 8.00", "Al 0.01 8.46 8.00", "Al 5.63 5.66 8.00", "Al 5.63 11.26 8.00", "Al 8.47 5.66 7.99", "Al 8.47 11.26 7.99", "Al 2.82 11.28 7.99", "Al 0.01 11.28 7.99", "Al 0.00 5.65 7.99", "Al 2.82 5.65 7.99", "Al 2.82 2.82 7.99", "Al 0.00 2.82 7.99"]}, "run_times": ["r²SCAN+rVV10 relaxation of the starting surface in our DFT code, with other functionals' single points (80 atoms): 483 s on 16 vCPUs (AMD EPYC).", "r²SCAN+rVV10 relaxations of a gas in our DFT code, with other functionals' single points, 6 runs (1 to 2 atoms): 29 to 1,029 s each on 8 vCPUs (AMD EPYC).", "relaxations with the treatment undone, on the learned potential PET-MAD-S (1.6): 32 s on 32 vCPUs (AMD EPYC 9755).", "r²SCAN+rVV10 relaxations of the surfaces that products leave behind, in our DFT code, with other functionals' single points, 2 runs (79 atoms): 446 to 768 s each on 32 vCPUs (Intel Xeon).", "basin hopping on the learned potentials PET-MAD-XS and PET-MAD-S (1.6), 2 runs (81 atoms): 473 to 774 s each on 16 vCPUs (Intel Xeon).", "r²SCAN+rVV10 relaxations of a coverage's candidates in our DFT code, with other functionals' single points (81 atoms): 652 s on 32 vCPUs (AMD EPYC).", "relaxations with a learned potential, and not DFT, 2 runs (81 atoms): 1 s each on one shared H100."]}